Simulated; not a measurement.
{"formula": "Ge19P4Br4", "space_group": "P-43n", "property": "relaxed structure and formation energy", "method": {"name": "r²SCAN", "program": "dft", "known_error": "On compounds other than oxides and halides in our tests, it missed measured formation enthalpies by 0.06 eV per atom and volumes by 1.6% on average. Its competing phases and elements may have used any of our builds. Put on one zero, their energies agreed within 0.13 meV per atom in nine of ten, but about one magnetic run in fifty ended in another state."}, "notes": ["A learned potential took the relaxation's first steps, and DFT finished it. No distortion of lower symmetry was looked for, except any that an order of spins or orbitals brings, so the crystal may be unstable against one.", "The hull is built from a list of measured and predicted phases of these elements, in the same method. Most of those were relaxed by a learned potential and then loosely by DFT, which in a few left the potential's cell as it was.", "A label such as Ge1 counts that element's sites, in the structure's order.", "Our list of phases has no other structure of this formula, so none was compared.", "The gap in r²SCAN is typically 20 to 30% too narrow, by our tests."], "structure": {"cell": {"a": 10.456}, "sites": [["Ge", "6c", 0.25, 0.5, 0], ["Ge", "8e", 0.1851, 0.1851, 0.1851], ["Ge", "24i", 0.0015, 0.1185, 0.6929], ["P", "8e", 0.3158, 0.3158, 0.3158], ["Br", "2a", 0, 0, 0], ["Br", "6d", 0.25, 0, 0.5]], "relaxed_in": "r²SCAN", "before_relaxation": {"source": "a calculated one from the Materials Project", "space_group": "P-43n", "cell": {"a": 10.573}, "sites": [["Ge", "6c", 0.25, 0.5, 0], ["Ge", "8e", 0.1848, 0.1848, 0.1848], ["Ge", "24i", 0.0023, 0.1185, 0.6932], ["P", "8e", 0.3155, 0.3155, 0.3155], ["Br", "2a", 0, 0, 0], ["Br", "6d", 0.25, 0, 0.5]]}}, "values": {"formation_energy_eV_per_atom": -0.206, "energy_above_hull_meV_per_atom": 0, "cohesive_energy_eV_per_atom": 3.63, "band_gap_eV": 1.89, "gap_is_direct": false, "least_direct_gap_eV": 1.96, "density_g_per_cm3": 5.3, "volume_Å3_per_atom": 21.17, "magnetic_order": "none", "dimensions_of_bonding": 3, "is_polar": false, "nearest_neighbours_Å": {"Ge–P": 2.37, "Ge–Ge": 2.43, "P–Br": 3.34, "Ge–Br": 3.35}, "neighbours": {"Ge1": "4 Ge at 2.44 Å and 4 Br at 3.70 Å", "Ge2": "1 P at 2.37 Å, 3 Ge at 2.43 Å and 4 Br (1 at 3.35 and 3 at 3.88 Å) [3 more P at 3.86 Å]", "Ge3": "1 P at 2.40 Å, 3 Ge (1 at 2.43, 1 at 2.44 and 1 at 2.48 Å) and 4 Br (3 at 3.44 to 3.54 and 1 at 4.03 Å) [2 more P at 3.91 to 3.93 Å]", "P": "4 Ge (1 at 2.37 and 3 at 2.40 Å) [PGe₄ tetrahedron]", "Br1": "4 P at 3.34 Å", "Br2": "20 Ge at 3.51 to 4.03 Å"}, "lowest_mixture_of_other_formulas": [{"formula": "Ge", "share_of_atoms": 0.506}, {"formula": "GeP", "space_group": "C2/m", "share_of_atoms": 0.296, "formation_energy_eV_per_atom": -0.024, "structure_is_from": "the Materials Project"}, {"formula": "GeBr3", "space_group": "C2/m", "share_of_atoms": 0.198, "formation_energy_eV_per_atom": -0.666, "structure_is_by_analogy": true}], "energy_above_that_mixture_meV_per_atom": -68}, "notes_on_the_results": {"notes": ["Through its 4 Br, Ge1 shares faces with 4 Ge, edges with 10 Ge, and corners with 44 Ge (Ge–Br–Ge 96 to 158°). Through its 1 P and 4 Br, Ge2 shares faces with 6 Ge, edges with 6 Ge, and corners with 45 Ge (Ge–Br–Ge 92 to 160°). Through its 1 P and 4 Br, Ge3 shares faces with 6 Ge, edges with 8 Ge, and corners with 41 Ge (Ge–Br–Ge 91 to 179°).", "The formation energy is relative to diamond Ge, black P (measured enthalpies usually start from red P or else from white P, which lies higher) and solid Br₂.", "The relaxed crystal is itself among the listed phases, one from the Materials Project, and the Materials Project or the COD lists a sample in its space group.", "No moments survive from a start with parallel spins.", "The band gap is indirect, from a point near k = (0.25, 0.25, 0) to a point near k = (0.5, 0.5, 0.17). At their nearest, the two edges' k-points lie 0.23 Å⁻¹ apart. The least direct gap lies at a point near k = (0.5, 0.5, 0.17). Here k is in the reciprocal axes of the conventional cell."]}, "run_times": {"relaxation_and_ground_state": ["The learned potential PET-MAD, first guess at the structure, which DFT may not use (54 atoms): 11 s on 4 vCPUs (AMD EPYC).", "r²SCAN single point (54 atoms, 3×3×3 k-mesh, spin-polarised): 19 s on 16 vCPUs (Intel Xeon).", "r²SCAN relaxation, 2 runs (54 atoms): 20 s (32 k-points, 2 steps) and 35 s (3×3×3 k-mesh, 5 steps) on 16 vCPUs (Intel Xeon).", "r²SCAN single point with band energies, 2 runs (54 atoms, 3×3×3 k-mesh): 37 s (bands at 17 k-points) and 92 s (bands at 27 k-points) on 16 vCPUs (Intel Xeon).", "Together these used 55 vCPU-minutes."]}}